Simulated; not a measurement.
{"formula": "MgBeSn2P4", "space_group": "I-4", "property": "point defect", "of": {"defect": "Al on Mg's site"}, "method": {"name": "HSE06 supercell at one k-point, with the atoms held where r²SCAN left them after a search in PBEsol, and corrected for its size", "program": "VASP 6.6.1, with our DFT code for the band gap and the permittivities, and pydefect 0.10.1 for the correction", "known_error": "Twenty donors' levels were 0.13 eV from measured ones on average, but the eight deeper than 0.1 eV were 0.3 off and the worst 1.2."}, "notes": ["Charges from +1 to −1 were calculated, in a supercell of 48 atoms whose images lie 10.5 Å apart. There, at one mean-value k-point, away from Γ, VASP relaxed eight defect structures with PBEsol, and then, with r²SCAN, the best at each charge that the defect held. A relaxation stops, often at its first step in the second functional, once it is predicted to gain under 4 meV more in the first or 8 meV in the second, and that gain is counted. One that runs out of steps may have up to 50 meV left. The size correction (after Kumagai and Oba) uses a static permittivity of 11.4 to 11.7 by axis.", "Only the nearest neighbours are listed, so longer bonds may be left out.", "A shallow level's depth isn't the hybrid's own, since the model takes its mass and permittivity from the study in r²SCAN.", "The remaining notes are on the crystal's structure and ground state.", "The gap in r²SCAN is typically 20 to 30% too narrow, by our tests."], "caution": "Some of these results are doubtful; see the notes after them.", "values": {"host_band_gap_eV": 1.88, "stable_charges": [1, 0], "transition_levels": [{"charges": "+1/0", "above_valence_band_eV": 1.85, "below_conduction_band_eV": 0.03, "kind": "shallow donor"}]}, "structure": {"cell": {"a": 5.613, "c": 11.34}, "sites": [["Mg", "2a", 0, 0, 0], ["Be", "2c", 0, 0.5, 0.25], ["Sn", "2b", 0, 0, 0.5], ["Sn", "2d", 0, 0.5, 0.75], ["P", "8g", 0.2251, 0.2739, 0.1346]], "relaxed_in": "r²SCAN", "starting_structure": "a calculated one from the Open Quantum Materials Database"}, "ground_state": {"method": "r²SCAN", "program": "our DFT code", "energy_above_hull_meV_per_atom": 30, "magnetic_order": "none"}, "notes_on_the_results": {"notes": ["VASP then ran HSE06 on two of the defect's structures and on the perfect cell, with the atoms held. Those are the states that were stable in r²SCAN or might become so, and the hybrid hasn't tested any other charge. The valence-band top is the perfect cell's highest level, moved by r²SCAN's step from its k-point to the true top, and the gap of 1.9 eV is HSE06's by our DFT code. These values leave out spin–orbit coupling, which narrows the ground state's gap by 0.02 eV.", "As the Fermi level rises through the gap, the defect's charge goes from +1 to 0. (+1/0) is shallow: no deeper state of its electron was found, and a hydrogen-like model with a calculated band mass of 0.28 free-electron masses binds it by roughly 0.029 eV. No negative state was found to be stable in the gap.", "Counting from the valence-band top, the study from r²SCAN's energies, in the same gap, has (+1/0) shallow, about 0.029 eV from the conduction-band bottom by a hydrogen-like model.", "At a charge of +1, it has 4 P at 2.40 Å, where Mg had 4 P at 2.51 Å.", "In HSE06 some of the charge is in a band at a charge of 0, so that state is left out.", "At a charge of −1 the extra electrons spread widely from each of the search's usual starting structures that settled in PBEsol, whose conduction band lies too low. So two distorted starting structures were relaxed again at a k-point where that band lies 0.30 eV higher. The lowest structure that kept those electrons localised was relaxed in r²SCAN at the usual k-point, but gave no such state there. A DX centre isn't ruled out.", "These further numbers aren't settled. A state at a charge of 0 isn't counted, since some of the charge is in a band. If it is counted, then by HSE06's own states, at +1 and 0, (+1/0) lies 0.08 eV below the conduction-band bottom. The energy of so spread an electron depends on the cell. At its one k-point, the perfect crystal's lowest empty level lies 0.30 eV above the conduction-band bottom, and the electron gains up to 0.12 eV by exchange with itself."]}, "run_times": {"this_property": ["Our DFT code, r²SCAN single point (8 atoms, 4×4×4 k-mesh): 4 s on 4 vCPUs (AMD EPYC).", "Our DFT code, HSE06 single point with band energies (8 atoms, 75 k-points, bands at 3 k-points): 85 s on 16 vCPUs (Intel Xeon).", "Our DFT code, r²SCAN single point with band energies (8 atoms, 5×5×5 k-mesh, bands at 4 k-points): 6 s on 4 vCPUs (Intel Xeon 6975P-C).", "Our DFT code, r²SCAN DFPT Γ-point phonons, permittivity and Born charges with their ground state (8 atoms, 75 k-points, further k-points of its own for the field's response): 62 s on 4 vCPUs (Intel Xeon Platinum 8488C).", "pydefect, finite-size charge corrections, 9 runs: 2 to 3 s each on 4 vCPUs, summing to 21 s.", "Its runs, timed or not, include those on the perfect crystal, and the semilocal search for the defect's structures."]}}